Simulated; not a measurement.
{"formula": "CaH2P2O7", "space_group": "C2/c", "property": "point defect", "of": {"defect": "N on O's site", "site": ["O", "4e", 0, 0.5252, 0.25]}, "method": {"name": "HSE06 supercell at one k-point, with the atoms held where r²SCAN left them after a search in PBEsol, and corrected for its size", "program": "VASP 6.6.1, with our DFT code for the band gap and the permittivities, and pydefect 0.10.1 for the correction"}, "notes": ["Only the nearest neighbours are listed, so longer bonds may be left out.", "The remaining notes are on the crystal's structure and ground state.", "The gap in r²SCAN is typically 20 to 30% too narrow, by our tests."], "caution": "Some of these results are doubtful; see the notes after them.", "structure": {"cell": {"a": 7.355, "b": 8.094, "c": 9.81, "beta": 100.97}, "sites": [["Ca", "4a", 0, 0, 0], ["H", "8f", 0.2138, 0.293, 0.1509], ["P", "8f", 0.1643, 0.3849, 0.6907], ["O", "4e", 0, 0.5252, 0.25], ["O", "8f", 0.0918, 0.24, 0.6049], ["O", "8f", 0.1949, 0.1728, 0.174], ["O", "8f", 0.2433, 0.0206, 0.8755]], "relaxed_in": "r²SCAN", "starting_structure": "a calculated one from the Materials Project"}, "values": {"host_band_gap_eV": 7.7, "stable_charges": null, "transition_levels": [{"charges": "+3/+2", "above_valence_band_eV": 0.71, "below_conduction_band_eV": 6.99}, {"charges": "+2/0", "above_valence_band_eV": null, "below_conduction_band_eV": null}, {"charges": "0/-1", "above_valence_band_eV": 2.66, "below_conduction_band_eV": 5.04}]}, "ground_state": {"method": "r²SCAN", "program": "our DFT code", "energy_above_hull_meV_per_atom": 0, "magnetic_order": "none"}, "notes_on_the_results": {"notes": ["Charges from +3 to −1 were calculated, in a supercell of 96 atoms whose images lie 10.9 Å apart. There, at one mean-value k-point, away from Γ, VASP relaxed 18 defect structures with PBEsol, and then, with r²SCAN, the best at each charge that the defect held. A relaxation stops, often at its first step in the second functional, once it is predicted to gain under 4 meV more in the first or 8 meV in the second, and that gain is counted. One that runs out of steps may have up to 50 meV left. The size correction (after Kumagai and Oba) uses a static permittivity of 5.0 to 7.0 by axis. Of three sites it is on the one that is lowest at a charge of −1, by 0.34 and 1.70 eV in PBEsol. Its other charges were started only there, and on another site its levels may differ. Of the four sites that O has, only three were calculated.", "VASP then ran HSE06 on five of the defect's structures and on the perfect cell, with the atoms held. Those are the states that were stable in r²SCAN or might become so, and the hybrid hasn't tested any other charge. The valence-band top is the perfect cell's highest level, moved by r²SCAN's step from its k-point to the true top, and the gap of 7.7 eV is HSE06's by our DFT code.", "The study in r²SCAN has these doubts. The closed shell at a charge of +1 came out unstable beside a stable open one, from whose structure it wasn't started. So a lower form or spin of it may have been missed, and its energy and levels aren't settled. The hybrid ran only on its structures, so a level beside a charge of +1 isn't settled here either.", "As the Fermi level rises through the gap, the defect's charge seems to go from +3 to +2, then 0, then −1. (+3/+2) lies 0.71 eV above the valence-band top and 6.99 eV below the conduction-band bottom. (+2/0) isn't settled, and came out 1.24 eV above the valence-band top and 6.46 eV below the conduction-band bottom. It takes more than one electron at once (negative U), and there the charge +1 lies 0.28 eV higher. (0/−1) lies 2.66 eV above the valence-band top and 5.04 eV below the conduction-band bottom.", "Counting from the valence-band top, the study from r²SCAN's energies, in the same gap, has (+3/+2) at 0.81 eV; (+2/0) at 1.14 eV; (0/−1) at 2.72 eV. Not all of that study's levels are settled.", "At a charge of −1, it has 2 P at 1.57 Å, where O had 2 P at 1.61 Å. At a charge of 0, with one unpaired electron and 71% of the atoms' spin on one N, it has 2 P at 1.66 Å, where O had 2 P at 1.61 Å. At a charge of +2, with one unpaired electron and 92% of the atoms' spin on one O and one N, it has 1 O at 1.30 Å and 2 P at 1.75 to 1.78 Å, where O had 2 P at 1.61 Å, and lies 1.1 Å off the site, and one O atom has moved 2.2 Å towards the defect's site. At a charge of +3, it has 1 O at 1.21 Å, where O had 2 P at 1.61 Å (of which 2 P are now 1.85 to 1.91 Å away), and lies 1.0 Å off the site, and one O atom has moved 2.7 Å off its site.", "At a charge of +3, HSE06 leaves a force of 1.2 eV/Å, net of any in the perfect cell, on an atom, so that state might gain up to some tenths of an eV by relaxing.", "In the study in r²SCAN, the last hole at a charge of +3 is bound hardly more deeply, if at all, than one that traps itself in the perfect crystal, which gains 1.43 eV with its self-interaction avoided. So it may belong or pass to the host, and that charge may not be stable. HSE06 often makes so wide a gap too narrow, by a few tenths of an eV or, in the widest, by over 2 eV, so levels may lie further from one edge or both than is given, and one just inside the true gap may be missed."], "on_the_method": {"known_error": "Only two deep acceptors' levels were checked, which were 0.06 and 0.13 eV deeper than measured."}}, "run_times": {"this_property": ["Our DFT code, r²SCAN single point (24 atoms, 30 k-points): 14 s on 4 vCPUs (AMD EPYC).", "Our DFT code, HSE06 single point with band energies (24 atoms, 18 k-points, bands at 1 k-point): 42 s on 16 vCPUs (AMD EPYC).", "Our DFT code, r²SCAN single point with band energies (24 atoms, 75 k-points, bands at 4 k-points): 4 s on 16 vCPUs (AMD EPYC).", "Our DFT code, r²SCAN DFPT Γ-point phonons, permittivity and Born charges with their ground state (24 atoms, 30 k-points, further k-points of its own for the field's response): 35 s on 16 vCPUs (AMD EPYC).", "pydefect, finite-size charge corrections, 24 runs: 2 to 3 s each on 4 vCPUs, summing to 55 s.", "Its runs, timed or not, include those on the perfect crystal, and the semilocal search for the defect's structures."]}}